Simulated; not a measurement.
{"formula": "YInO3", "space_group": "P6_3cm", "property": "effective masses", "method": {"name": "r²SCAN without spin–orbit coupling or phonons, as the bare bands' conductivity masses, averaged over each edge's carriers at 300 K", "program": "The DFT code and BoltzTraP2 26.3.1", "known_error": "In our tests against HSE06 with spin–orbit coupling, r²SCAN's mean masses were 8% off for the electrons of 12 semiconductors and 13% off for the holes of nine, which were mostly too light."}, "notes": ["A carrier's mass is the harmonic mean over directions.", "The distance to the next band is the least at one k-point, among the states within 0.1 eV of the edge.", "Coordinates of k are in the reciprocal axes of the conventional cell.", "The remaining notes are on the crystal's structure and ground state.", "The gap in r²SCAN is typically 20 to 30% too narrow, by our tests."], "caution": "The crystal's structure or ground state is in some doubt; see the notes after the results.", "values": {"electron_mass_mₑ": 0.41, "electron_masses_by_direction_mₑ": {"in the ab plane": 0.4, "along c": 0.43}, "electron_density_of_states_mass_mₑ": 0.4, "effective_density_of_conduction_states_at_300_K_per_cm3": 6.4e+18, "conduction_bottom_at": "Γ", "distance_to_the_next_conduction_band_eV": 0.86, "hole_mass_mₑ": 2.5, "hole_masses_by_direction_mₑ": {"in the ab plane": 3.8, "along c": 1.5}, "hole_density_of_states_mass_mₑ": 7.7, "effective_density_of_valence_states_at_300_K_per_cm3": 5.4e+20, "valence_top_at": "near k = (0.38, 0, 0)", "distance_to_the_next_valence_band_eV": 0.0}, "structure": {"cell": {"a": 6.288, "c": 12.27}, "sites": [["Y", "2a", 0, 0, 0], ["Y", "4b", "1/3", "2/3", 0.0357], ["In", "6c", 0.3334, 0, 0.2703], ["O", "2a", 0, 0, 0.3023], ["O", "4b", "1/3", "2/3", 0.2422], ["O", "6c", 0.3059, 0, 0.0991], ["O", "6c", 0.3623, 0, 0.4397]], "relaxed_in": "r²SCAN", "starting_structure": "a measured one from the Crystallography Open Database"}, "ground_state": {"method": "r²SCAN", "program": "dft", "energy_above_hull_meV_per_atom": 4, "magnetic_order": "none"}, "notes_on_the_results": {"notes": ["The remaining notes are on the crystal's structure and ground state.", "Learned potentials relaxed some other structures of this formula and put them higher, and DFT didn't calculate them, so one may still be lower."]}, "run_times": {"this_property": ["r²SCAN single point with band energies, 6 runs (30 atoms, 32 k-points): from 11 s (bands at 24 k-points) to 98 s (bands at 320 k-points) on 16 vCPUs (AMD EPYC), summing to 5.6 min.", "r²SCAN single point with band energies (30 atoms, 32 k-points, bands at 1 k-point): 13 s on 4 vCPUs (AMD EPYC).", "BoltzTraP2, band interpolation and Boltzmann transport (30 atoms, 11 bands, 399 irreducible k-points): 22 s on 4 vCPUs (AMD EPYC).", "Together these used 92 vCPU-minutes."]}}